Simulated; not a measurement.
{"formula": "RbCO2N5", "space_group": "Cc", "property": "Pockels effect", "method": {"name": "r²SCAN perturbation theory for χ⁽²⁾, the Raman tensors, the Born charges and the vibrations at Γ, in a clamped cell at 0 K and at low optical frequency", "program": "The DFT code, with our own scripts for combining those by Veithen, Gonze and Ghosez's formula", "known_error": "In our tests on ten bulk crystals with gaps over 1.5 eV in r²SCAN, a main entry was typically 16% from the measured one and 0.6 to 1.3 times it, but three or four times off against films of AlN and GaN, and other entries were rougher."}, "notes": ["r is in Voigt's notation, with x along a, y along b and z normal to both. Symmetry gives the entries that aren't listed, and all change sign in the inverted crystal.", "Each largest value is over all polarisations of the light and directions of the field. The field's sense, which isn't given, is the one that makes r positive, and its parts' signs follow that.", "A field E changes the refractive index n by −n³rE/2.", "The electrons' and the ions' parts are given for the six largest entries only.", "The remaining notes are on the crystal's structure and ground state.", "The gap in r²SCAN is typically 20 to 30% too narrow, by our tests."], "values": {"largest_r_pm_per_V": 3.14, "largest_n3r_pm_per_V": 11.9, "largest_n3r_over_the_permittivity_along_the_field_pm_per_V": 2.7, "of_the_largest_r": {"light_polarised": "at θ = 55° from z and φ = 96° from x", "field": "at θ = 54° from z and φ = 45° from x", "electrons_part_pm_per_V": 1.55, "ions_part_pm_per_V": 1.6, "clamped_permittivity_along_the_field": 4.57, "vibrations_that_give_most": [{"frequency_cm-1": 68, "part_pm_per_V": 0.32, "kinetic_energy": "37% on N, 35% on Rb and 26% on O"}]}, "of_the_largest_n3r": {"light_polarised": "at θ = 76° from z and φ = 0° from x", "field": "at θ = 87° from z and φ = 180° from x", "refractive_index": 1.592, "r_pm_per_V": 2.96, "electrons_part_pm_per_V": 1.22, "ions_part_pm_per_V": 1.74, "vibrations_that_give_most": [{"frequency_cm-1": 76, "part_pm_per_V": 0.92, "kinetic_energy": "48% on N, 36% on Rb and 14% on O"}, {"frequency_cm-1": 68, "part_pm_per_V": 0.91, "kinetic_energy": "37% on N, 35% on Rb and 26% on O"}]}, "of_the_largest_n3r_over_the_permittivity": {"light_polarised": "at θ = 74° from z and φ = 0° from x", "field": "at θ = 77° from z and φ = 180° from x", "refractive_index": 1.593, "r_pm_per_V": 2.92, "electrons_part_pm_per_V": 1.2, "ions_part_pm_per_V": 1.72, "clamped_permittivity_along_the_field": 4.37, "vibrations_that_give_most": [{"frequency_cm-1": 76, "part_pm_per_V": 1.18, "kinetic_energy": "48% on N, 36% on Rb and 14% on O"}, {"frequency_cm-1": 49, "part_pm_per_V": 0.59, "kinetic_energy": "69% on Rb, 16% on N and 15% on O"}]}, "r_pm_per_V": {"r11": -2.73, "r23": 2.63, "r31": 2.29, "r42": 1.86, "r21": 1.44, "r51": -1.1, "r53": 0.79, "r62": -0.61, "r33": 0.47, "r13": -0.24}, "electrons_parts_pm_per_V": {"r11": -1.23, "r23": 1.12, "r31": 0.96, "r42": 1.16, "r21": 0.82, "r51": -0.24}, "ions_parts_pm_per_V": {"r11": -1.5, "r23": 1.51, "r31": 1.33, "r42": 0.7, "r21": 0.62, "r51": -0.87}, "refractive_indices_for_light_polarised": {"at θ = 28° from z and φ = 180° from x": 1.491, "along b": 1.571, "at θ = 62° from z and φ = 0° from x": 1.599}}, "structure": {"cell": {"a": 12.038, "b": 5.159, "c": 8.805, "beta": 93.95}, "sites": [["Rb", "4a", 0, 0.0562, 0], ["C", "4a", 0.2489, 0.263, 0.7807], ["O", "4a", 0.2253, 0.0967, 0.4252], ["O", "4a", 0.3926, 0.0491, 0.9061], ["N", "4a", 0.1396, 0.4981, 0.1514], ["N", "4a", 0.1413, 0.2935, 0.7396], ["N", "4a", 0.2429, 0.4096, 0.1416], ["N", "4a", 0.2911, 0.0585, 0.8769], ["N", "4a", 0.314, 0.4417, 0.7235]], "relaxed_in": "r²SCAN", "starting_structure": "a measured one from the Crystallography Open Database"}, "ground_state": {"method": "r²SCAN", "program": "dft", "energy_above_hull_meV_per_atom": 626, "magnetic_order": "none"}, "notes_on_the_results": {"notes": ["The electrons' response keeps r²SCAN's own gap, which is about 3.2 eV on its k-mesh, though a mesh can miss the band edges. The cell is clamped, as above its acoustic resonances, so the part that a piezoelectric strain adds is left out.", "An assumed error of 0.06 eV/Å² in the force constants could change the r in the largest n³r by about 0.43 pm/V.", "An assumed error of 0.06 eV/Å² in the force constants could change the r in the largest n³r over the permittivity by about 0.42 pm/V."]}, "run_times": {"this_property": ["r²SCAN DFPT Raman tensors and χ⁽²⁾ with their ground state (18 atoms, 18 k-points, 48-point k-mesh for the density and further k-points of its own for the field's response): 63 s on 16 vCPUs (AMD EPYC).", "r²SCAN DFPT Γ-point phonons, permittivity and Born charges with their ground state (18 atoms, 30 k-points, further k-points of its own for the field's response): 22 s on 16 vCPUs (AMD EPYC).", "Together these used 23 vCPU-minutes."]}}